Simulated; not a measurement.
{"what": "One F atom of 5 eV hits bare amorphous InGaZnO₄, along the normal, as an ion from a plasma would", "aimed_at": "point 1 of an evenly scattered sequence", "series": "Other records change one of the energy, the projectile, the angle, the aim and the surface.", "method": "Born–Oppenheimer dynamics on r²SCAN forces from plane-wave PAW DFT in VASP, at a cutoff of 400 eV, with the PAW files O_GW_new, Zn_GW, In_d_GW, Ga_d_GW, H_GW and F_GW_new, the Γ point, Gaussian smearing of 0.08 eV and no dipole correction. Our script moved the atoms by velocity Verlet, with a varying time step. The slab was relaxed in r²SCAN, to forces of 0.04 eV/Å, and starts at rest, with no thermal or zero-point motion. The F arrives as a neutral atom with 5 eV far from the surface, and stands for an ion that has been neutralised on its way in. It starts spin-polarised, and the total spin is free to change. The atoms at the slab's back are on weak springs, with friction and a mass of at least 16 daltons, so that they take up the shock as a deep solid would. Atoms over 6.1 Å to the side of the first contact have a weaker friction, which takes up what would have spread sideways, unless the projectile has touched them or they're off their sites. Spin-polarised states are tried as atoms come loose. They're also tried every 70 steps while a bond is broken. From 164 fs on, up to 32 more trials come every four steps while a recoil of B, C, N, O, S, Se, Mo or W that has been torn from its bonds has no moment, or has come back with a high spin (when a lower one is tried), and up to 20 of them every ten steps while a bond is broken and there's no spin. A torn recoil counts as loose. If a trial's state is lower, and the atom or group that gains the moment is loose, that gets the difference back as motion, having been pulled back by too high a state. Otherwise the difference is lost. Whatever comes clear of the slab is taken out of the cell, and its energy is corrected for the rest of its way by calculating it and the slab apart. The run ends 60 fs after the last atom had 1 eV or was on its way out, or at a limit of time or steps. It goes on for up to 510 fs after the hardest collision while a halogen, or a projectile heavier than He, is driven in and most of the energy is potential, since it may then rebound. If a bond has changed, an atom other than H is over 2 Å from its place, or the slab has gained or lost an atom, it's then relaxed with its back held, which is a sudden quench.", "surface": "The slab was cut from a glass that the learned potential PET-MAD-S 1.6 quenched from the melt, and that r²SCAN+rVV10 relaxed to zero stress. Its lower part is held, and carries three split water molecules. That potential placed the water, and annealed the slab, and r²SCAN+rVV10 then chose among several forms. This is one patch of 1.2 nm² of one glass, whose sites differ from each other and from other patches'. For this impact it was repeated sideways, to 2 times the area. The cell is Ga₂₄In₂₄Zn₂₄O₁₀₂H₁₂, over 233 Å², and 11.4 Å thick. Here only 40 atoms count as its back, and the rest are free.", "known_errors": "This is one trajectory, and no yield or mean. The first collision changes smoothly with the aim and the energy, but what leaves and what damage stays can change wholly with a shift of a few tenths of an Å, as a real surface's vibrations would bring. The surface is undamaged, where one under a plasma is soon disordered. The electrons stay in their ground state, so an ion's neutralisation energy and any heating of the electrons are left out. Along the part of its path that lies no more than 1 Å outside the slab, Lindhard and Scharff's formula puts the projectile's loss to them at 0.8 eV (15% of its energy), which is only a rough guide for so slow an atom. The usual cells' sizes and frictions were tested with the learned potential NEP89 and a ZBL repulsion, on 780 impacts of Ar at 25 to 75 eV on 13 surfaces, against cells of about 800 to 1,500 atoms, which for the amorphous ones were wider but no deeper. The projectile's fate was the same in 97%, and the energy that it kept differed by a mean 0.4% of the impact's. Where either cell lost an atom off its top, both lost as many in about 70%. The counts of broken bonds differed by 28% of their mean. This sort of impact hasn't been checked against measurements.", "depths": "Depths count down from the host's top, which is the highest atom of its own elements in the slab at rest, outside any loose molecule, and are negative above that. Bonds are judged by distance.", "first_atoms_near_the_line_of_flight_in_r²SCAN": [{"atom": "O", "depth_Å": 2.03, "off_the_line_by_Å": 0.86, "bonded_to": "1 Ga, 1 In and 1 Zn", "its_shortest_bond_Å": 1.86, "Bader_charge_e": -1.24}, {"atom": "Zn", "depth_Å": 2.03, "off_the_line_by_Å": 1.02, "bonded_to": "3 O", "its_shortest_bond_Å": 1.87, "Bader_charge_e": 1.23}, {"atom": "In", "depth_Å": 3.81, "off_the_line_by_Å": 1.78, "bonded_to": "5 O", "its_shortest_bond_Å": 2.11, "Bader_charge_e": 1.9}, {"atom": "O", "depth_Å": 4.96, "off_the_line_by_Å": 1.19, "bonded_to": "2 Ga and 1 In", "its_shortest_bond_Å": 1.88, "Bader_charge_e": -1.3}], "outcome_in_r²SCAN": "The F stays, and once relaxed lies 0.2 Å beneath the host's top, bonded to 2 Zn (1.95 to 2.02 Å). Nothing leaves within 356 fs. Once relaxed, the slab's remaining atoms are within 0.6 Å of their places, and no bond between them is broken or new.", "the_trajectory_in_r²SCAN": {"fs": 356, "steps": 140, "the_projectile's_greatest_depth_Å": 1.57, "its_closest_approaches_Å": {"Ga": 2.83, "In": 2.89, "O": 1.58, "Zn": 1.49}, "greatest_kinetic_energy_of_one_of_the_slab's_atoms_eV": {"O": {"in_the_trajectory": 1.72, "from_a_head-on_collision_of_two_free_atoms": 4.96}, "In": {"in_the_trajectory": 0.62, "from_a_head-on_collision_of_two_free_atoms": 2.44}, "Ga": {"in_the_trajectory": 0.48, "from_a_head-on_collision_of_two_free_atoms": 3.37}, "Zn": {"in_the_trajectory": 1.67, "from_a_head-on_collision_of_two_free_atoms": 3.49}}, "where_the_energy_is_at_the_end_eV": {"the_motion_of_all_that_left": 0.0, "the_motion_of_all_that_stayed": 3.38, "potential_energy": 0.85, "taken_up_by_friction": 0.78, "lost_by_the_total's_error": -0.02}, "some_steps": {"columns": ["fs", "the projectile's depth, Å", "its kinetic energy, eV", "its nearest atom, Å", "the slab's kinetic energy, eV", "the potential energy, eV"], "rows": [[1.2, -1.26, 5.27, "O 3.41", 0.0, -0.27], [9.8, -0.63, 5.47, "O 2.80", 0.01, -0.49], [18.1, 0.0, 6.04, "O 2.22", 0.03, -1.05], [26.1, 0.62, 5.0, "Zn 1.70", 0.16, -0.15], [32.2, 0.94, 0.63, "Zn 1.49", 1.51, 2.91], [44.5, 0.78, 1.13, "Zn 2.02", 2.89, 1.02], [70.9, 0.26, 0.26, "O 2.02", 2.42, 2.37], [112.9, -0.13, 0.03, "O 2.31", 2.23, 2.76], [196.9, 0.06, 0.2, "O 2.26", 1.77, 2.84], [268.9, 0.67, 0.71, "O 2.11", 1.88, 1.99], [289.1, 1.2, 1.14, "Zn 2.02", 2.22, 1.12], [340.7, 1.21, 0.48, "Zn 1.90", 2.47, 1.35]]}}, "the_hardest_collision": {"about": "The step with the greatest force on the projectile, before anything had left. Its potential energy counts from the slab at rest and the projectile far away, and is a single point in each method on r²SCAN's structures.", "fs": 32.2, "depth_Å": 0.94, "nearest_atom": "Zn", "distance_Å": 1.49, "r²SCAN_force_eV_per_Å": 21.0, "the_projectile's_kinetic_energy_eV": 0.63, "potential_energy_eV": {"r²SCAN": 2.92, "r²SCAN+rVV10": 2.82, "PBEsol": 2.36, "RPBE": 3.46}, "the_methods'_spread": "1.10 eV, which is 22% of the impact's energy"}, "afterwards": {"about": "The slab was relaxed in r²SCAN to forces of 0.07 eV/Å, which can leave a few tenths of an eV of strain. The lasting energy is that of this slab over the untouched slab's and the free projectile's. The other methods' are single points on r²SCAN's structures.", "lasting_energy_eV (negative is downhill)": {"r²SCAN": -2.77, "r²SCAN+rVV10": -2.81, "PBEsol": -3.13, "RPBE": -2.77}, "methods_on_its_sign": "they agree", "net_moment_before_and_after_μB": [0.0, 0.7], "the_projectile's_place": "0.95 -2.03 -0.22"}, "starting_structure": {"about": "36 atoms at and beneath the first contact, relaxed in r²SCAN. All places are in Cartesian Å, with x and y from the aim, and z from the host's top. The line of flight crosses x = y = 0 at z = 1.94.", "cell": [[-10.511, 10.751, 0.0], [-11.147, -10.751, 0.0], [0.0, 0.0, 25.4]], "r²SCAN_gap_on_these_k-points_eV": 2.0, "atoms": ["O 2.21 2.76 0.00", "O -2.07 -4.00 -0.42", "In 3.62 1.94 -1.18", "Ga 1.60 3.92 -1.21", "O -0.29 3.81 -1.58", "Zn 2.17 -3.83 -1.62", "O 3.87 -3.15 -1.79", "Ga -2.45 -2.99 -1.89", "O 0.25 0.82 -2.03", "Zn -0.13 -1.01 -2.03", "O -2.01 -1.23 -2.21", "O 3.04 0.37 -2.40", "Ga -0.86 2.26 -2.41", "Zn 3.28 -1.47 -2.44", "O -2.61 1.77 -2.57", "Ga -4.47 2.13 -2.59", "O 1.21 -2.29 -2.61", "O 2.87 3.57 -2.60", "O -1.14 -4.04 -2.88", "O -4.80 0.55 -3.59", "In -2.76 0.05 -3.80", "In 1.53 0.92 -3.81", "O -0.12 2.28 -4.15", "O 4.22 -1.61 -4.20", "Ga 0.74 -2.62 -4.41", "Ga 4.60 0.15 -4.69", "O 0.86 -0.82 -4.96", "Ga -0.46 3.87 -5.02", "O 3.18 1.38 -5.02", "O -0.65 -3.59 -5.27", "O -2.62 -1.07 -5.46", "O 1.97 -3.48 -5.48", "O -2.69 1.69 -5.54", "Zn -1.07 1.88 -6.76", "O 0.76 1.30 -6.80", "Ga 1.06 -0.52 -6.82"]}, "run_times": ["r²SCAN relaxation in VASP, 2 runs (186 atoms): 4,363 to 9,011 s each on 32 vCPUs (AMD EPYC).", "single points of a free atom or molecule in VASP, in several spin states (r²SCAN) (1 atoms): 80 s on 16 vCPUs (AMD EPYC).", "a leg of a r²SCAN trajectory in VASP, 15 runs (187 atoms): 7,448 to 15,561 s each on 32 vCPUs (AMD EPYC, Intel Xeon).", "r²SCAN relaxation in VASP, after an impact, 2 runs (187 atoms): 6,606 to 29,816 s each on 32 vCPUs (AMD EPYC, Intel Xeon).", "single points in VASP (r²SCAN, r²SCAN+rVV10, PBEsol, RPBE), 3 runs (186 to 187 atoms): 1,738 to 5,263 s each on 32 vCPUs (AMD EPYC, Intel Xeon).", "single points of a free atom or molecule in VASP, in several spin states (r²SCAN, r²SCAN+rVV10, PBEsol, RPBE) (1 atoms): 267 s on 16 vCPUs (AMD EPYC).", "r²SCAN single point in VASP, with Bader's charges by critic2 (186 atoms): 1,355 s on 32 vCPUs (AMD EPYC)."]}